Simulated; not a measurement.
{"material": "amorphous Al₆₁Nb₃₉ oxide", "nominal_atomic_percent": {"Al": 21.11, "Nb": 13.49, "O": 65.4}, "how_its_cells_were_made": "The learned potential PET-MAD-S 1.6 cooled 6 melts of about 99 atoms (starting temperature 3200 to 3800 K) at 71 to 84 K/ps, with its pressure corrected to DFT's, to 45% of their starting temperature, and then to 300 K in a few ps. VASP, in r²SCAN+rVV10 without spin, then relaxed each glass's atoms and volume at 0 K. Springs kept the hot anions from pairing. So fast a quench leaves more disorder than a real glass has, and the composition may really crystallise or unmix.", "cell": "Number 3 of 6. One cell's values scatter about the glass's.", "atoms_in_the_cell": {"Al": 20, "Nb": 14, "O": 65}, "structure": {"method": "A learned potential's quench, last relaxed in r²SCAN+rVV10 by our DFT code.", "cubic_cell_side_angstrom": 10.684, "positions_angstrom": {"Al": [[10.57, 8.33, 3.48], [6.76, 4.2, 5.28], [1.75, 7.15, 1.55], [8.04, 3.04, 7.84], [1.98, 6.4, 4.79], [0.41, 7.73, 9.59], [7.79, 6.53, 3.82], [9.55, 5.19, 6.23], [9.98, 4.71, 9.43], [1.24, 0.58, 3.42], [2.08, 4.99, 10.45], [0.04, 7.63, 6.45], [6.06, 9.12, 4.06], [4.99, 6.84, 5.41], [9.94, 2.8, 4.04], [6.07, 1.19, 9.61], [2.7, 7.5, 7.3], [1.84, 10.2, 8.76], [7.14, 0.32, 1.67], [3.17, 8.93, 4.69]], "Nb": [[5.23, 2.15, 3.62], [3.58, 4.03, 6.38], [10.53, 10.26, 0.91], [9.17, 10.48, 4.87], [4.64, 9.21, 0.98], [3.06, 1.65, 0.31], [5.09, 9.09, 8.14], [9.09, 6.85, 1.21], [2.24, 3.79, 2.65], [0.43, 1.95, 6.75], [7.9, 3.8, 1.49], [5.49, 4.35, 9.67], [7.96, 7.1, 8.7], [9.28, 0.01, 8.59]], "O": [[4.52, 7.44, 7.06], [8.86, 0.03, 6.66], [2.74, 5.72, 6.62], [9.5, 8.85, 8.98], [4.7, 2.3, 10.33], [1.95, 8.1, 5.77], [9.2, 3.76, 2.82], [4.39, 2.46, 5.19], [7.65, 0.45, 9.11], [8.87, 1.42, 4.01], [3.78, 2.66, 2.45], [10.17, 3.46, 5.68], [0.92, 2.52, 3.29], [7.68, 9.65, 4.34], [1.62, 6.75, 10.49], [9.15, 6.94, 7.09], [2.34, 5.4, 1.71], [7.35, 2.05, 1.43], [7.25, 2.99, 6.33], [6.62, 5.7, 8.78], [7.67, 5.81, 2.18], [9.03, 4.57, 7.9], [2.45, 4.66, 4.29], [9.58, 2.1, 7.98], [10.21, 8.77, 5.2], [10.55, 10.09, 3.15], [1.25, 0.69, 1.55], [10.16, 0.73, 10.18], [3.63, 7.15, 4.34], [8.69, 10.23, 1.38], [1.01, 7.52, 7.95], [2.04, 3.23, 0.68], [6.45, 3.54, 3.62], [0.44, 0.98, 5.16], [8.85, 4.01, 10.61], [0.28, 6.08, 5.55], [4.8, 9.34, 5.24], [2.58, 10.33, 3.91], [4.47, 3.73, 7.85], [0.94, 4.37, 9.28], [8.13, 5.32, 5.07], [3.05, 9.15, 8.05], [9.03, 7.56, 3.14], [5.86, 8.84, 2.31], [10.65, 8.23, 1.32], [3.19, 8.2, 1.48], [3.7, 0.16, 1.25], [10.33, 5.63, 1.39], [1.07, 9.36, 10.1], [5.2, 0.22, 8.33], [3.8, 5.02, 9.99], [5.23, 5.07, 5.58], [1.26, 7.26, 3.3], [6.9, 8.46, 7.93], [9.75, 6.48, 9.74], [6.13, 4.42, 0.69], [7.73, 7.47, 10.55], [2.51, 0.97, 9.43], [2.05, 2.82, 6.77], [6.03, 0.52, 3.19], [6.04, 0.01, 0.33], [4.92, 8.49, 9.89], [6.75, 2.83, 9.06], [6.42, 7.35, 4.51], [0.64, 0.22, 7.7]]}}, "density": {"method": "The volume that VASP's r²SCAN+rVV10 gave after the learned potential's quench.", "known_error": "It was 4% from the measured density (root mean square) in 45 oxide glasses and dense films.", "g_per_cm3": 3.92}, "thermal_conductivity": {"method": "Calculated by the harmonic theory of Allen and Feldman, in r²SCAN+rVV10 without spin, by our plane-wave PAW DFT code. That relaxed the cell's atoms again at its volume, to 0.003 eV/Å, and found its force constants by perturbation theory, at 500 eV and Γ. They were interpolated to 4×4×4 wavevectors, with the long-ranged forces of the Born charges. A mode's diffusivity sums its couplings to the others by the heat flux, and we gave that sum's delta function a Gaussian's standard deviation of 1.3 meV, which is four spacings of the lower half of the modes. The modes have Bose–Einstein statistics, and the structure is frozen at every temperature. Anharmonicity, the long free paths of sound waves, any electrons' heat and a film's interfaces are left out.", "known_error": "It usually reads low, and it failed its check on films. For about 55 bulk oxide glasses at room temperature, it gave a median 0.8 of the measured value, and 0.65 to 1.1 for eight in ten. About a quarter of those were measured as diffusivities, which we multiplied by our own heat capacities. For 19 oxide and nitride films the median was 0.8 too, but that range was 0.5 to 1.6, and it predicted the changes between one laboratory's films no better than assuming none. In–Zn and In–Ga–Zn oxides read 0.45 to 0.75, and no oxide of Hf or Zr could be checked. Other temperatures are nearly unchecked, and the cold values can be much lower still, as Si₃N₄'s was at 100 K.", "at_300_k_w_per_m_k": 0.976, "along_x_y_and_z_at_300_k_w_per_m_k": [1.02, 0.938, 0.973], "by_temperature_w_per_m_k": {"100 K": 0.441, "150 K": 0.643, "200 K": 0.791, "250 K": 0.898, "300 K": 0.976, "400 K": 1.08, "500 K": 1.14, "600 K": 1.17}}, "dielectric_response": {"method": "Perturbation theory in r²SCAN+rVV10 by our DFT code, on a shifted 2×2×2 mesh, with the ions' part from the harmonic modes at Γ. One soft mode can dominate that part in a cell.", "known_error": "These weren't themselves checked against measurements. In 356 oxide cells both constants were a median 2% above those of a method in VASP, whose static constant erred by about 25% against measured oxides. That one was 1.6 to 1.8 times too high for five of nine films with much La or Zr, and only 0.4 to 0.6 of the four highest measured constants, those of Nb₂O₅, SrTa₂O₆, LaLuO₃ and a bismuth borate.", "electronic_dielectric_constant": 3.69, "static_dielectric_constant": 13.9, "mean_born_charges_e": {"Al": 3.12, "Nb": 5.44, "O": -2.13}}, "run_times": ["r²SCAN+rVV10 relaxation, perturbation theory with a field and Allen–Feldman sums in our DFT code (99 atoms): 428 s on 16 vCPUs (AMD EPYC)."]}